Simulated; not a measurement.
{"formula": "K2SnSi3O9", "space_group": "P6_3/m", "property": "relaxed structure and formation energy", "method": {"name": "r²SCAN", "program": "dft", "known_error": "On oxides and halides in our tests, it missed measured formation enthalpies by 0.07 eV per atom and volumes by 1% on average. Its competing phases and elements may have used any of our builds. Put on one zero, their energies agreed within 0.13 meV per atom in nine of ten, but about one magnetic run in fifty ended in another state."}, "notes": ["A learned potential took the relaxation's first steps, and DFT finished it. No distortion of lower symmetry was looked for, except any that an order of spins or orbitals brings, so the crystal may be unstable against one.", "The values with spin–orbit coupling rest on a further run, with no atom moved. All the others leave it out.", "The hull is built from a list of measured and predicted phases of these elements, in the same method. Most of those were relaxed by a learned potential and then loosely by DFT, which in a few left the potential's cell as it was.", "A label such as O1 counts that element's sites, in the structure's order.", "The formation energy is relative to bcc K, grey Sn, diamond Si and O₂ molecules.", "The gap in r²SCAN is typically 20 to 30% too narrow, by our tests."], "structure": {"cell": {"a": 6.871, "c": 10.054}, "sites": [["K", "4f", "1/3", "2/3", 0.0553], ["Sn", "2b", 0, 0, 0], ["Si", "6h", 0.382, 0.1261, 0.25], ["O", "6h", 0.4856, 0.3996, 0.25], ["O", "12i", 0.0155, 0.762, 0.6137]], "relaxed_in": "r²SCAN", "before_relaxation": {"source": "a measured one from the Crystallography Open Database", "space_group": "P6_3/m", "cell": {"a": 6.86, "c": 10.12}, "sites": [["K", "4f", "1/3", "2/3", 0.0579], ["Sn", "2b", 0, 0, 0], ["Si", "6h", 0.3847, 0.1301, 0.25], ["O", "6h", 0.4933, 0.4064, 0.25], ["O", "12i", 0.01, 0.7561, 0.6076]]}}, "values": {"formation_energy_eV_per_atom": -2.683, "energy_above_hull_meV_per_atom": 0, "cohesive_energy_eV_per_atom": 5.65, "band_gap_eV": 4.86, "gap_is_direct": false, "least_direct_gap_eV": 5.13, "density_g_per_cm3": 3.43, "volume_Å3_per_atom": 13.7, "magnetic_order": "none", "formation_energy_with_spin_orbit_eV_per_atom": -2.681, "band_gap_with_spin_orbit_eV": 4.86, "least_direct_gap_with_spin_orbit_eV": 5.13, "dimensions_of_bonding": 3, "is_polar": false, "nearest_neighbours_Å": {"Si–O": 1.6, "Sn–O": 2.04, "K–O": 2.78}, "neighbours": {"K": "12 O at 2.78 to 3.43 Å", "Sn": "6 O at 2.04 Å [SnO₆ octahedron]", "Si": "4 O (2 at 1.60, 1 at 1.64 and 1 at 1.66 Å) [SiO₄ tetrahedron, angles 105 to 118°]", "O1": "2 Si at 1.64 and 1.66 Å (134° apart) and 4 K (2 at 3.20 and 2 at 3.43 Å)", "O2": "1 Si at 1.60 Å, 1 Sn at 2.04 Å (Si–O–Sn 139°) and 2 K at 2.78 and 3.08 Å"}, "shortest_distances_of_other_pairs_Å": {"Si–Si": 3.03, "Sn–Si": 3.42, "K–Si": 3.53, "K–K": 3.91}, "lowest_mixture_of_other_formulas": [{"formula": "K2Si2O5", "space_group": "P2_1/c", "share_of_atoms": 0.45, "formation_energy_eV_per_atom": -2.738, "structure_is_by_analogy": true}, {"formula": "K2SnSi6O15", "space_group": "P-1", "share_of_atoms": 0.4, "formation_energy_eV_per_atom": -2.816, "structure_is_by_analogy": true}, {"formula": "SnO2", "space_group": "P4_2/mnm", "share_of_atoms": 0.15, "formation_energy_eV_per_atom": -1.869, "structure_is_from": "the Materials Project"}], "energy_above_that_mixture_meV_per_atom": -44}, "measured": ["Measured at an unlisted temperature: a = 6.860 Å and c = 10.120 Å (Choisnet et al., Journal of Solid State Chemistry, 1973; COD 1001113). The relaxed volume is 0.3% smaller. In the measured cell, the relaxed fractional coordinates put every atom within 0.08 Å of its measured place.", "Measured: volume 13.75 Å³/atom (diffraction)."], "notes_on_the_results": {"notes": ["Through its 6 O, Sn shares corners with 6 Si. Through its 4 O, Si shares corners with 2 Sn and 2 Si (Si–O–Si 134°). That count leaves out K.", "The K₂Si₂O₅ in the mixture lies 4 meV per atom below a measured form, which is in space group Cc (COD 2003026).", "Another structure of this formula, one from the Materials Project in space group R3, lies 4 meV per atom below the crystal, which counts as a tie, and its volume is about 8% larger.", "The relaxed crystal is itself among the listed phases, one from the Materials Project, and the Materials Project or the COD lists a sample in its space group.", "No moments survive from a start with parallel spins.", "The band gap is indirect, from M to Γ. The least direct gap lies at Γ."]}, "run_times": {"relaxation_and_ground_state": ["The learned potential PET-MAD, first guess at the structure, which DFT may not use (30 atoms): 16 s on 4 vCPUs (AMD EPYC).", "r²SCAN single point (30 atoms, 48 k-points, spin-polarised): 3 s on one H100 GPU.", "r²SCAN single point, 2 runs (30 atoms): 9 s (18 k-points) and 43 s (144 k-points) on 4 vCPUs (Intel Xeon).", "r²SCAN relaxation (30 atoms, 48 k-points, 5 steps): 20 s on 4 vCPUs (Intel Xeon 6975P-C).", "r²SCAN single point with band energies (30 atoms, 48 k-points, bands at 24 k-points): 15 s on 4 vCPUs (Intel Xeon 6975P-C).", "r²SCAN single point with band energies (30 atoms, 48 k-points, bands at 10 k-points): 4 s on 16 vCPUs (AMD EPYC 9R45).", "r²SCAN+SOC single point with band energies (30 atoms, 18 k-points, bands at 8 k-points): 68 s on 4 vCPUs (Intel Xeon Platinum 8488C).", "Together these used 12 vCPU-minutes and 3 s of an H100."]}}